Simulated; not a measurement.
{"material": "amorphous In₈₈Zn₁₂ oxide", "nominal_atomic_percent": {"In": 36.07, "O": 59.02, "Zn": 4.92}, "how_its_cells_were_made": "The learned potential PET-MAD-S 1.6 cooled 6 melts of about 100 atoms (starting temperature 3100 to 3400 K) at 69 to 630 K/ps, with its pressure corrected to DFT's, to 45% of their starting temperature, and then to 300 K in a few ps. VASP, in r²SCAN+rVV10 without spin, then relaxed each glass's atoms and volume at 0 K. Springs kept the hot anions from pairing. So fast a quench leaves more disorder than a real glass has, and the composition may really crystallise or unmix.", "cell": "Number 5 of 6. One cell's values scatter about the glass's.", "atoms_in_the_cell": {"In": 36, "O": 59, "Zn": 5}, "structure": {"method": "A learned potential's quench, last relaxed in r²SCAN+rVV10 by our DFT code.", "cubic_cell_side_angstrom": 10.902, "positions_angstrom": {"In": [[10.79, 2.65, 2.17], [0.12, 7.77, 9.93], [1.32, 0.6, 10.17], [6.52, 0.87, 8.0], [9.7, 1.82, 7.74], [3.01, 8.78, 10.39], [9.06, 3.18, 4.95], [1.85, 6.12, 2.05], [8.9, 9.71, 8.41], [5.08, 7.37, 2.52], [8.98, 7.89, 2.99], [10.32, 4.46, 10.41], [6.53, 9.32, 5.15], [6.36, 7.79, 7.92], [4.41, 3.92, 2.5], [9.5, 10.75, 4.55], [2.91, 2.36, 7.63], [2.59, 3.98, 10.61], [7.09, 5.62, 5.09], [3.27, 0.76, 2.38], [10.46, 7.89, 6.18], [2.29, 5.92, 7.8], [7.48, 4.54, 2.17], [9.64, 10.43, 0.92], [4.92, 6.23, 10.3], [6.29, 9.74, 0.25], [1.46, 9.02, 2.65], [7.18, 4.15, 7.96], [1.65, 3.03, 4.8], [6.7, 1.06, 2.72], [5.75, 2.53, 5.38], [4.87, 1.71, 10.68], [3.9, 5.22, 5.26], [8.15, 2.2, 10.64], [7.9, 7.0, 10.71], [1.2, 10.64, 7.05]], "O": [[10.64, 4.0, 3.82], [2.31, 10.45, 0.78], [10.4, 9.86, 2.77], [3.67, 5.41, 1.08], [9.75, 7.86, 8.12], [1.9, 7.52, 9.05], [9.03, 3.49, 9.05], [2.48, 4.07, 6.58], [7.2, 3.5, 4.1], [3.51, 2.58, 1.19], [9.01, 3.63, 1.03], [1.58, 1.86, 3.09], [4.79, 1.52, 6.99], [3.71, 4.97, 9.18], [3.1, 7.58, 3.22], [7.37, 8.7, 9.63], [8.62, 4.89, 6.46], [5.31, 10.82, 9.49], [8.34, 5.96, 3.42], [6.48, 6.03, 0.97], [8.43, 8.63, 1.11], [6.54, 7.37, 5.96], [7.07, 9.83, 7.22], [5.15, 0.26, 1.34], [7.64, 2.25, 6.76], [2.77, 10.17, 3.74], [6.38, 2.64, 9.49], [7.43, 0.18, 4.48], [2.5, 10.23, 8.74], [2.22, 4.99, 3.79], [4.49, 9.56, 6.04], [6.58, 8.59, 3.19], [5.75, 4.48, 6.39], [4.8, 8.19, 0.58], [0.19, 7.21, 3.18], [7.76, 0.47, 0.92], [4.55, 7.98, 8.9], [4.97, 1.06, 3.92], [6.21, 2.92, 1.61], [0.96, 4.33, 0.96], [9.0, 8.68, 4.95], [0.79, 4.68, 8.87], [9.97, 10.78, 6.68], [10.58, 1.44, 0.42], [10.55, 9.82, 10.01], [2.99, 2.11, 9.67], [0.75, 1.4, 8.36], [8.45, 0.73, 9.07], [0.49, 6.07, 6.28], [10.67, 2.92, 6.26], [6.78, 5.98, 9.06], [5.36, 5.57, 3.6], [3.98, 3.29, 4.44], [3.44, 6.85, 6.33], [1.5, 7.83, 0.8], [9.39, 1.63, 3.47], [9.81, 6.38, 10.83], [2.24, 1.22, 5.97], [1.25, 9.01, 5.8]], "Zn": [[3.75, 0.25, 5.21], [0.41, 5.7, 4.38], [10.47, 4.66, 7.25], [3.05, 8.36, 5.16], [4.23, 9.78, 7.97]]}}, "density": {"method": "The volume that VASP's r²SCAN+rVV10 gave after the learned potential's quench.", "known_error": "It was 4% from the measured density (root mean square) in 45 oxide glasses and dense films.", "g_per_cm3": 6.92}, "thermal_conductivity": {"method": "Calculated by the harmonic theory of Allen and Feldman, in r²SCAN+rVV10 without spin, by our plane-wave PAW DFT code. That relaxed the cell's atoms again at its volume, to 0.003 eV/Å, and found its force constants by perturbation theory, at 500 eV and Γ. They were interpolated to 4×4×4 wavevectors, with the long-ranged forces of the Born charges. A mode's diffusivity sums its couplings to the others by the heat flux, and we gave that sum's delta function a Gaussian's standard deviation of 0.98 meV, which is four spacings of the lower half of the modes. The modes have Bose–Einstein statistics, and the structure is frozen at every temperature. Anharmonicity, the long free paths of sound waves, any electrons' heat and a film's interfaces are left out.", "known_error": "It usually reads low, and it failed its check on films. For about 55 bulk oxide glasses at room temperature, it gave a median 0.8 of the measured value, and 0.65 to 1.1 for eight in ten. About a quarter of those were measured as diffusivities, which we multiplied by our own heat capacities. For 19 oxide and nitride films the median was 0.8 too, but that range was 0.5 to 1.6, and it predicted the changes between one laboratory's films no better than assuming none. In–Zn and In–Ga–Zn oxides read 0.45 to 0.75, and no oxide of Hf or Zr could be checked. Other temperatures are nearly unchecked, and the cold values can be much lower still, as Si₃N₄'s was at 100 K.", "at_300_k_w_per_m_k": 0.807, "along_x_y_and_z_at_300_k_w_per_m_k": [0.756, 0.786, 0.88], "by_temperature_w_per_m_k": {"100 K": 0.457, "150 K": 0.599, "200 K": 0.697, "250 K": 0.763, "300 K": 0.807, "400 K": 0.86, "500 K": 0.888, "600 K": 0.905}}, "dielectric_response": {"method": "Perturbation theory in r²SCAN+rVV10 by our DFT code, on a shifted 2×2×2 mesh, with the ions' part from the harmonic modes at Γ. One soft mode can dominate that part in a cell.", "known_error": "These weren't themselves checked against measurements. In 356 oxide cells both constants were a median 2% above those of a method in VASP, whose static constant erred by about 25% against measured oxides. That one was 1.6 to 1.8 times too high for five of nine films with much La or Zr, and only 0.4 to 0.6 of the four highest measured constants, those of Nb₂O₅, SrTa₂O₆, LaLuO₃ and a bismuth borate.", "electronic_dielectric_constant": 4.69, "static_dielectric_constant": 17.9, "mean_born_charges_e": {"In": 3.27, "O": -2.18, "Zn": 2.22}}, "notes_on_the_results": {"remarks": ["2 of the 6 melts showed Bragg peaks at first, and ended amorphous only when cooled again, faster."]}, "run_times": ["r²SCAN+rVV10 relaxation, perturbation theory with a field and Allen–Feldman sums in our DFT code (100 atoms): 808 s on 16 vCPUs (AMD EPYC)."]}